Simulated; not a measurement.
{"formula": "K3Y3ZrSe8", "space_group": "R-3m", "property": "electric field gradients and quadrupole couplings", "method": {"name": "r²SCAN+rVV10", "program": "dft", "known_error": "In our tests on 74 crystals, 83 quadrupole couplings of various elements lay typically 10% from the measured ones, and within 25% four times in five, though small ones can be far off."}, "notes": ["The gradients are for atoms at rest. Vzz is the tensor's principal value of largest size. A coupling is the size of eQVzz/h, for the isotope's tabulated quadrupole moment Q (Stone, IAEA, INDC(NDS)-0833, 2021). A site's number counts its element's sites in the structure's order.", "The remaining notes are on the crystal's structure and ground state.", "The gap in r²SCAN+rVV10 is typically 20 to 30% too narrow, by our tests."], "structure": {"cell": {"a": 8.178, "c": 23.027}, "sites": [["K", "9d", 0.5, 0, 0.5], ["Y", "9e", 0.5, 0, 0], ["Zr", "3a", 0, 0, 0], ["Se", "6c", 0, 0, 0.264], ["Se", "18h", 0.1595, 0.8405, 0.0668]], "relaxed_in": "r²SCAN+rVV10", "starting_structure": "a calculated one from the Alexandria database"}, "values": {"sites": {"K": {"Vzz_1e21_V_per_m2": -1.59, "asymmetry": 0.24, "Vzz_axis": "along c", "isotope": "39K", "quadrupole_coupling_size_MHz": 2.32, "highest_NQR_line_MHz": 1.17}, "Y": {"Vzz_1e21_V_per_m2": 1.45, "asymmetry": 0.37}, "Zr": {"Vzz_1e21_V_per_m2": 0.27, "asymmetry": 0.0, "isotope": "91Zr", "quadrupole_coupling_size_MHz": 1.16, "highest_NQR_line_MHz": 0.347}, "Se1": {"Vzz_1e21_V_per_m2": 1.62, "asymmetry": 0.0}, "Se2": {"Vzz_1e21_V_per_m2": 3.69, "asymmetry": 0.26}}}, "ground_state": {"method": "r²SCAN+rVV10", "program": "dft", "energy_above_hull_meV_per_atom": 10, "magnetic_order": "none"}, "run_times": {"this_property": ["r²SCAN+rVV10 single point with electric field gradients (15 atoms, 108 k-points): 31 s on 4 vCPUs (Intel Xeon)."]}}